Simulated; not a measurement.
{"formula": "Cd4Te3S", "space_group": "Pmn2_1", "property": "point defect", "of": {"defect": "Te vacancy", "site": ["Te", "2a", 0, 0.1593, 0.6167]}, "method": {"name": "r²SCAN+rVV10 supercell at one k-point, searched from several starting structures in PBEsol, corrected for its size, and set against HSE06's band edges", "program": "VASP 6.6.1, with our DFT code for the band edges and the permittivity, and pydefect 0.10.1 for the correction", "known_error": "Seven anion vacancies' levels were 0.6 eV from measured ones on average; formation energies were 0.5 eV off for Schottky and Frenkel pairs, nearly all in halides, and a like calculation of neutral oxygen vacancies was 0.8 eV off."}, "notes": ["The remaining notes are on the crystal's structure and ground state.", "The gap in r²SCAN+rVV10 is typically 20 to 30% too narrow, by our tests.", "With spin–orbit coupling a gap in r²SCAN+rVV10 is usually too narrow, so it needn't be nearer the real one than the gap without."], "caution": "Some of these results are doubtful; see the notes after them.", "structure": {"cell": {"a": 8.967, "b": 7.758, "c": 7.35}, "sites": [["Cd", "2a", 0, 0.1373, 0], ["Cd", "2a", 0, 0.8262, 0.4629], ["Cd", "4b", 0.2339, 0.6756, 0.0019], ["Te", "2a", 0, 0.1593, 0.6167], ["Te", "4b", 0.248, 0.3298, 0.1184], ["S", "2a", 0, 0.8284, 0.1166]], "relaxed_in": "r²SCAN+rVV10", "starting_structure": "a calculated one from the Alexandria database"}, "values": {"host_band_gap_eV": 1.64, "stable_charges": [2, 0], "further_charges_may_be_stable": true, "transition_levels": [{"charges": "+2/0", "above_valence_band_eV": 0.87, "below_conduction_band_eV": 0.77}], "formation_energy_with_fermi_level_at_valence_band_top_eV": {"+2": -0.06, "+1": 1.25, "0": 1.68}, "formation_energy_with_fermi_level_in_mid_gap_eV": 1.58, "growth_for_these_energies": {"favours_the_defect": "most", "chemical_potentials_from_elements_at_0_K_eV": {"Te": -1.03}, "in_equilibrium_with": ["the phases into which the crystal would decompose, in its place", "elemental Cd", "solid CdTe from the Materials Project"]}, "opposite_growth": {"chemical_potentials_from_elements_at_0_K_eV": {"Te": 0.0}, "in_equilibrium_with": ["the phases into which the crystal would decompose, in its place", "elemental Te"], "adds_to_formation_energy_eV": 1.03}, "capture_of_a_carrier": {"charge_before": 1, "captures": "electron", "zero_phonon_line_eV": 1.22, "relaxation_energy_eV": 0.7, "mean_phonon_energy_meV": 12, "huang_rhys_factor": 59.0, "classical_barrier_to_nonradiative_capture_eV": 0.1, "emission_peak_if_radiative_eV": 0.52, "emission_width_at_300_K_eV": 0.45}}, "ground_state": {"method": "r²SCAN+rVV10", "program": "our DFT code", "energy_above_hull_meV_per_atom": 14, "magnetic_order": "none"}, "notes_on_the_results": {"notes": ["Charges from +2 to 0 were calculated, in a supercell of 48 atoms whose images lie 10.7 Å apart. There, at one mean-value k-point, away from Γ, VASP relaxed eight defect structures with PBEsol, and then, with r²SCAN+rVV10, the best at each charge that the defect held. A relaxation stops, often at its first step in the second functional, once it is predicted to gain under 4 meV more in the first or 8 meV in the second, and that gain is counted. One that runs out of steps may have up to 50 meV left. The size correction (after Kumagai and Oba) uses a static permittivity of 9.9 to 10.5 by axis. Of two sites it is on the one that is lowest at a charge of +2, by 0.08 eV in PBEsol. Its other charges were started only there, and on another site its levels may differ.", "Aligned by the mean electrostatic potential, HSE06's valence-band top lies 0.24 eV below r²SCAN+rVV10's, and its conduction-band bottom 0.19 eV above r²SCAN+rVV10's, whose gap is 1.21 eV with the supercell's settings. These values leave out spin–orbit coupling, which narrows the ground state's gap by 0.19 eV. Unless it is said below, a deep level stays put while those edges move, so its depth changes by that edge's shift.", "The level (+2/0) takes more than one electron at once (negative U), and there the charge +1 lies 0.44 eV higher.", "At a charge of +2, its 4 nearest Cd (at first 2.83 Å away) move about 0.7 Å outwards. At a charge of 0, its 4 nearest Cd (at first 2.83 Å away) move by up to 0.7 Å outwards and 0.8 Å inwards.", "These energies put the crystal 14 meV per atom above its competing phases of other formulas, which is within the functional's error, so it is taken as level with them, which narrows the chemical potentials' range or fixes them.", "At a charge of +1 the defect can capture an electron from the conduction-band bottom, which frees 1.22 eV. The atoms then move, by 7.3 amu^½ Å in mass-weighted distance, and give 0.70 eV to phonons, so the emission peaks at 0.52 eV. Of that relaxation, 0.07 eV is the correction for the cell's size, mostly for the ions' polarisation beyond it. The motion and its forces are only those within the cell. By the forces that set off that motion, the phonons' mean energy is 12 meV, and so the Huang–Rhys factor is 59. That makes the band 0.21 eV wide at half its height in the cold, and 0.45 eV at 300 K. The two states' parabolas cross 0.10 eV up, which is the classical barrier to capture without light. Any error in HSE06's gap passes into these energies. This capture is at the level (+1/0), 0.42 eV above the valence-band top and 1.22 eV below the conduction-band bottom. That isn't among the levels above, since the state at a charge of +1 misses being stable by 0.44 eV where it comes nearest. In that state, with one unpaired electron and 68% of the atoms' spin on two Cd and two Te, its 4 nearest Cd (at first 2.83 Å away) move by up to 0.7 Å outwards and 0.5 Å inwards. Stiff modes rule the phonons' mean energy, so the Huang–Rhys factor is a lower bound. In our tests in GaN, this method's emission peaks were 0.15 to 0.9 eV too low.", "No run was made at a negative charge, since the search stops where PBEsol shows no level of the defect's own for more electrons, so such a state isn't ruled out.", "With the Fermi level less than 0.03 eV above the valence-band top its energy is below zero, so it would form until it had pushed the Fermi level back.", "The remaining notes are on the crystal's structure and ground state.", "The ground state's band edges weren't searched for again with spin–orbit coupling, so its gap with that may be too wide."]}, "run_times": {"this_property": ["Our DFT code, r²SCAN single point, 2 runs (16 atoms): 22 s (3×3×3 k-mesh) and 55 s (96 k-points) on 4 vCPUs (AMD EPYC).", "Our DFT code, r²SCAN single point with band energies (16 atoms, 3×3×3 k-mesh, bands at 57 k-points): 32 s on 16 vCPUs (AMD EPYC).", "Our DFT code, r²SCAN single point with band energies (16 atoms, 3×3×3 k-mesh, bands at 4 k-points): 27 s on 4 vCPUs (AMD EPYC).", "Our DFT code, HSE06 single point (16 atoms, 36 k-points): 2.6 min on 32 vCPUs (AMD EPYC).", "Our DFT code, r²SCAN single point with band energies (16 atoms, 54 k-points, bands at 4 k-points): 31 s on 4 vCPUs (AMD EPYC).", "Our DFT code, r²SCAN DFPT Γ-point phonons, permittivity and Born charges with their ground state (16 atoms, 54 k-points, 250-point k-mesh for the density and further k-points of its own for the field's response): 7.2 min on 16 vCPUs (AMD EPYC).", "pydefect, finite-size charge corrections, 9 runs: 2 to 3 s each on 4 vCPUs (Intel Xeon), summing to 19 s.", "Its runs, timed or not, include those on the perfect crystal, and any on an element, but not those behind its hull of competing phases."]}}